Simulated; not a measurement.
{"formula": "CdGeAs2", "space_group": "I-42d", "property": "point defect", "of": {"defect": "Li on Cd's site"}, "method": {"name": "HSE06 supercell at one k-point, with the atoms held where r²SCAN+rVV10 left them after a search in PBEsol, and corrected for its size", "program": "VASP 6.6.1, with our DFT code for the band gap and the permittivities, and pydefect 0.10.1 for the correction", "known_error": "Only two deep acceptors' levels were checked, which were 0.06 and 0.13 eV deeper than measured."}, "notes": ["Only the nearest neighbours are listed, so longer bonds may be left out.", "A shallow level's depth isn't the hybrid's own, since the model takes its mass and permittivity from the study in r²SCAN."], "caution": "Some of these results are doubtful; see the notes after them.", "values": {"host_band_gap_eV": 0.52, "stable_charges": [0, -1], "transition_levels": [{"charges": "0/-1", "above_valence_band_eV": 0.01, "below_conduction_band_eV": 0.51, "kind": "shallow acceptor"}]}, "structure": {"cell": {"a": 5.957, "c": 11.236}, "sites": [["Cd", "4a", 0, 0, 0], ["Ge", "4b", 0, 0, 0.5], ["As", "8d", 0.2784, 0.25, 0.125]], "relaxed_in": "r²SCAN+rVV10", "starting_structure": "a calculated one from the Materials Project"}, "ground_state": {"method": "r²SCAN+rVV10", "program": "our DFT code", "energy_above_hull_meV_per_atom": 0, "magnetic_order": "none"}, "notes_on_the_results": {"notes": ["Charges from +1 to −1 were calculated, in a supercell of 48 atoms whose images lie 11.0 Å apart. There, at one mean-value k-point, away from Γ, VASP relaxed six defect structures with PBEsol, and then, with r²SCAN+rVV10, the best at each charge that the defect held. A relaxation stops, often at its first step in the second functional, once it is predicted to gain under 4 meV more in the first or 8 meV in the second, and that gain is counted. One that runs out of steps may have up to 50 meV left. The size correction (after Kumagai and Oba) uses a static permittivity of 15.2 to 15.7 by axis, from our DFT code's perturbation theory with r²SCAN. That functional gives this crystal a direct gap of only 0.18 eV, so the permittivity is a rough one, from a coarse k-mesh that avoids the points of high symmetry.", "VASP then ran HSE06 on two of the defect's structures and on the perfect cell, with the atoms held. Those are the states that were stable in r²SCAN or might become so, and the hybrid hasn't tested any other charge. The valence-band top is the perfect cell's highest level, moved by r²SCAN's step from its k-point to the true top, and the gap of 0.5 eV is HSE06's by our DFT code.", "As the Fermi level rises through the gap, the defect's charge goes from 0 to −1. (0/−1) is shallow: no deeper state of its hole was found, and a hydrogen-like model with a calculated band mass of 0.23 free-electron masses binds it by roughly 0.013 eV. No positive state was found to be stable in the gap.", "Counting from the valence-band top, the study from r²SCAN+rVV10's energies, in the same gap, has (0/−1) shallow, about 0.013 eV from the valence-band top by a hydrogen-like model.", "At a charge of −1, it has 4 As at 2.50 Å, where Cd had 4 As at 2.63 Å.", "In HSE06 some of the charge is in a band at a charge of 0, so that state is left out.", "These further numbers aren't settled. A state at a charge of 0 isn't counted, since some of the charge is in a band. If it is counted, then by HSE06's own states, at 0 and −1, (0/−1) lies 0.15 eV inside the valence band. The energy of so spread a hole depends on the cell. At its one k-point, the perfect crystal's highest filled level lies 0.42 eV below the valence-band top, and the hole gains up to 0.11 eV by exchange with itself.", "The remaining notes are on the crystal's structure and ground state.", "In r²SCAN+rVV10, a gap as narrow as this crystal's is often half the real one, or less."]}, "run_times": {"this_property": ["Our DFT code, r²SCAN single point, 2 runs (8 atoms): 5 s (75 k-points) and 8 s (200 k-points) on 4 vCPUs (AMD EPYC).", "Our DFT code, r²SCAN single point with band energies, 4 runs (8 atoms): from 6 s (147 k-points, bands at 3 k-points) to 13 s (5×5×5 k-mesh, bands at 4 k-points) on 4 vCPUs (AMD EPYC), summing to 39 s.", "Our DFT code, HSE06 single point (8 atoms, 75 k-points): 23 s on 16 vCPUs (AMD EPYC).", "Our DFT code, HSE06 single point with band energies (8 atoms, 75 k-points, bands at 3 k-points): 57 s on 16 vCPUs (AMD EPYC).", "Our DFT code, r²SCAN DFPT permittivity and Born charges with their ground state (8 atoms, 75 k-points): 13 min on 4 vCPUs (AMD EPYC).", "Our DFT code, r²SCAN DFPT Γ-point phonons with their ground state (8 atoms, 75 k-points): 9.9 min on 16 vCPUs (AMD EPYC).", "pydefect, finite-size charge corrections, 6 runs: 2 s each on 4 vCPUs, summing to 12 s.", "Its runs, timed or not, include those on the perfect crystal, and the semilocal search for the defect's structures."]}}